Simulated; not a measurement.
{"formula": "YSbS3", "space_group": "P2_1/m", "property": "lattice thermal conductivity", "of": {"temperature_K": 300}, "method": {"name": "the phonons' Boltzmann equation with three-phonon, four-phonon and isotope scattering, and wave-like tunnelling between branches, on forces from r²SCAN+rVV10", "program": "The DFT code, phono3py 4.13 and FourPhonon 1.3, with our own scripts for the force constants", "known_error": "In our test of r²SCAN near 300 K on 44 crystals that are bonded in three dimensions, it lay typically 13% above single crystals' measured values and 50% above polycrystals', and one in ten was off by a factor of 2."}, "notes": ["The crystal is taken as perfectly ordered, and any mixing of its elements on one kind of site, as in a solid solution, would usually lower the conductivity, and greatly if their masses differ widely.", "The conductivity is a mean over directions, for the perfect lattice as it is at 0 K, whether or not that survives to this temperature.", "The force constants were fitted to the forces in 142 randomly displaced supercells, with Born charges found by perturbation theory with r²SCAN.", "The strongest bonds set the cubic forces' share, which says little of a loosely held atom.", "The carriers' medians are weighted by the heat that each mode carries, and that of the free path needn't be the product of the other two. These medians follow whichever modes still carry the heat, so more scattering can raise them.", "The carriers' speed along a direction is only its part that way, and the figures that name no direction are of the mean.", "Branches are counted from the lowest at each wavevector.", "The phonons' mesh has 945 wavevectors, and a listed mode's share of the heat is that of all its equivalent wavevectors together. The modes nearest Γ also stand for the longer waves that the mesh misses, so their shares, and those of the lowest frequencies, depend on the mesh.", "Tunnelling between branches is in the conductivity, and is left out of the shares of the heat and of the medians.", "Wavevectors q are in the reciprocal axes of the conventional cell.", "The values leave out spin–orbit coupling.", "The remaining notes are on the crystal's structure and ground state.", "Without spin–orbit coupling, a narrow gap in r²SCAN+rVV10 of a compound of Sb, Te, Hg or Tl can be too wide as well as too narrow."], "caution": "The crystal's structure or ground state is in some doubt; see the notes after the results.", "values": {"conductivity_W_per_m_K": 3.7, "conductivity_by_axis_W_per_m_K": {"a": 3.2, "b": 5.4, "c": 2.5}, "isotopically_pure_conductivity_W_per_m_K": 3.7, "conductivity_in_100_nm_grains_W_per_m_K": 2.5, "conductivity_by_axis_within_one_100_nm_grain_W_per_m_K": {"a": 2.0, "b": 3.7, "c": 1.7}, "frequency_below_which_heat_is_carried_in_100_nm_grains_cm-1": {"50%": 66, "90%": 181}, "percent_of_heat_by_the_lowest_three_branches_in_100_nm_grains": 53, "lattice_thermal_diffusivity_mm2_per_s": 2.2, "isochoric_heat_capacity_MJ_per_m3_K": 1.67, "heat_carriers": {"median_free_path_nm": 36, "median_speed_km_per_s": 2.4, "median_lifetime_ps": 14, "percent_of_heat_capacity_that_carries_half_the_heat": 0.84}, "heat_carriers_along_the_best_direction": {"median_speed_km_per_s": 1.9, "median_lifetime_ps": 10, "percent_of_heat_capacity_that_carries_half_the_heat": 0.96}, "heat_carriers_along_the_worst_direction": {"median_speed_km_per_s": 1.7, "median_lifetime_ps": 17, "percent_of_heat_capacity_that_carries_half_the_heat": 0.32}, "frequency_below_which_heat_is_carried_cm-1": {"50%": 47, "90%": 138}, "percent_of_heat_by_frequency_cm-1": {"0 to 25": 22, "25 to 50": 32, "50 to 75": 18, "75 to 100": 11, "100 to 125": 6, "125 to 150": 3, "150 to 175": 2, "175 to 200": 1, "200 to 225": 2, "over 225": 4}, "percent_of_heat_by_branch": {"1": 18, "2": 27, "3": 23, "4": 4, "5": 4, "6": 4, "7 to 30": 21}, "modes_that_carry_the_most_heat": [{"branch": 2, "at": "q = (0, 1/15, 0)", "equivalent_wavevectors": 2, "frequency_cm-1": 17, "speed_km_per_s": 3.1, "lifetime_ps": 160, "percent_of_heat": 3.0}, {"branch": 3, "at": "q = (0, 1/15, 0)", "equivalent_wavevectors": 2, "frequency_cm-1": 27, "speed_km_per_s": 4.8, "lifetime_ps": 60, "percent_of_heat": 2.8}, {"branch": 3, "at": "q = (1/9, 1/15, 0)", "equivalent_wavevectors": 4, "frequency_cm-1": 38, "speed_km_per_s": 4.9, "lifetime_ps": 32, "percent_of_heat": 2.6}, {"branch": 3, "at": "q = (1/9, 0, 0)", "equivalent_wavevectors": 2, "frequency_cm-1": 25, "speed_km_per_s": 4.9, "lifetime_ps": 57, "percent_of_heat": 2.3}, {"branch": 2, "at": "q = (1/9, 0, 0)", "equivalent_wavevectors": 2, "frequency_cm-1": 15, "speed_km_per_s": 3.0, "lifetime_ps": 140, "percent_of_heat": 2.0}, {"branch": 2, "at": "q = (0, 0, 1/7)", "equivalent_wavevectors": 2, "frequency_cm-1": 17, "speed_km_per_s": 2.7, "lifetime_ps": 120, "percent_of_heat": 1.9}, {"branch": 3, "at": "q = (0, 1/15, 1/7)", "equivalent_wavevectors": 4, "frequency_cm-1": 39, "speed_km_per_s": 4.5, "lifetime_ps": 25, "percent_of_heat": 1.9}, {"branch": 2, "at": "q = (1/9, 1/15, 0)", "equivalent_wavevectors": 4, "frequency_cm-1": 20, "speed_km_per_s": 2.7, "lifetime_ps": 68, "percent_of_heat": 1.7}], "heat_capacity_weighted_anharmonic_linewidth_percent_of_frequency": 1.9, "cubic_forces_at_classical_thermal_displacements_percent_of_harmonic": 18, "four_phonon_percent_of_heat_carrying_phonons_scattering": 6, "tunnelling_percent_of_conductivity": 5}, "structure": {"cell": {"a": 7.529, "b": 3.992, "c": 7.664, "beta": 94.54}, "sites": [["Y", "2e", 0.0853, 0.25, 0.241], ["Sb", "2e", 0.4096, 0.25, 0.8234], ["S", "2e", 0.1298, 0.25, 0.6258], ["S", "2e", 0.462, 0.25, 0.3345], ["S", "2e", 0.8115, 0.25, 0.9727]], "relaxed_in": "r²SCAN+rVV10", "starting_structure": "a calculated one from the Alexandria database"}, "ground_state": {"method": "r²SCAN+rVV10", "program": "dft", "energy_above_hull_meV_per_atom": 32, "magnetic_order": "none"}, "notes_on_the_results": {"notes": ["The conductivity would be 7% higher without four-phonon scattering, and unchanged in the relaxation-time approximation.", "Our own correction for the longest sound waves, which phono3py's mesh samples poorly, gives 13% of the conductivity.", "The grains' walls are taken to scatter every phonon. The conductivity in grains includes 0.20 W/(m K) of tunnelling, which was calculated again with the walls' scattering added to the modes' widths. The values by axis within one grain include tunnelling.", "Tunnelling isn't calculated again for the mean values without four-phonon scattering and with one isotope of each element, but is held at 0.20 W/(m K).", "By the fitted force constants, the lowest optical mode at Γ is 64 cm⁻¹, moving the atoms mostly along b, with 52% of its kinetic energy on Sb, 31% on Y and 16% on S; and the lowest mode of the waves that double the cell, at q = (0, 0, 1/2), is 46 cm⁻¹, moving the atoms mostly along b, with 50% of its kinetic energy on Sb, 26% on Y and 24% on S. A mode can be low because its atoms are heavy, so these shares needn't show which atom is held most loosely.", "A separate calculation of its harmonic spectrum, by frozen waves, found no imaginary mode at its own wavevectors.", "The remaining notes are on the crystal's structure and ground state.", "The crystal's relaxation moved far from the starting structure.", "The crystal's strongest bonds, judged by their lengths, formed layers before its relaxation, and now form a three-dimensional network."]}, "run_times": {"this_property": ["Drawing of randomly displaced supercells: 2 s on 4 vCPUs (Intel Xeon).", "r²SCAN+rVV10 single point, 126 runs: from 6 s (50 atoms, 4 k-points) to 22 s (50 atoms, 18 k-points) on 16 vCPUs (AMD EPYC), summing to 22 min.", "r²SCAN+rVV10 single point, 20 runs (30 atoms): from 12 s to 18 s (both of those: 2×2×2 k-mesh) on 4 vCPUs (AMD EPYC), summing to 5.0 min.", "r²SCAN DFPT permittivity and Born charges with their ground state (10 atoms, 90 k-points, further k-points of its own for the field's response): 24 s on 16 vCPUs (AMD EPYC).", "phono3py and FourPhonon, phonon Boltzmann transport with three-phonon scattering and randomly sampled four-phonon processes, after a fit of force constants to given forces (10 atoms, 945 three-phonon q-points): 4.7 min on 16 vCPUs (AMD EPYC).", "Together these used 7.5 vCPU-hours."]}}